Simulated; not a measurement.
{"formula": "BaNiMo2O8", "space_group": "R-3", "property": "magnetic ordering temperature, exchange couplings and magnons", "method": {"name": "r²SCAN+U (U = 2.4 eV on Ni and 2.7 eV on Mo) fit to collinear orders' energies, with a classical Monte Carlo", "program": "The DFT code and UppASD 6.0.2", "known_error": "On oxides and fluorides with a U it was mostly too low, and came within a quarter of the measured ordering temperature for 7 of 9 in our first test but only 1 of 11 in a second, where it gave 0.1 to 2 times the measured one, and it was far too high for a ferromagnetic iodide."}, "notes": ["These values belong to the calculated collinear order, which may well not be the real one, and another order would have others.", "The couplings are from the energies of collinear orders, with the relaxed crystal held. 6 runs were made, in cells of up to 24 atoms. The k-meshes have 36 to 49 points.", "The Curie–Weiss temperature is much rougher than an ordering temperature, and can have the wrong sign where couplings compete.", "A coupling's neighbours are the number of such pairs that an atom of its first site has, on average.", "With the same couplings, quantum spins S would have mean-field and Curie–Weiss temperatures (S + 1)/S times as large as these classical ones.", "With a U the couplings and magnons may still be too strong. Classical spins order too low, which can hide that in the temperature.", "The remaining notes are on the crystal's structure and ground state.", "In our tests on oxides of divalent Mn or Ni, the gap in r²SCAN with a U was mostly too narrow, by up to 1.8 eV.", "r²SCAN+U can choose the wrong magnetic order, or give one to a crystal that really has none."], "caution": "Some of these results are doubtful; see the notes after them.", "structure": {"cell": {"a": 5.174, "c": 22.037}, "sites": [["Ba", "3a", 0, 0, 0], ["Ni", "3b", 0, 0, 0.5], ["Mo", "6c", 0, 0, 0.2391], ["O", "6c", 0, 0, 0.3192], ["O", "18f", 0.0048, 0.3437, 0.1132]], "relaxed_in": "r²SCAN+U (U = 2.4 eV on Ni and 2.7 eV on Mo)", "starting_structure": "a calculated one from the Alexandria database"}, "values": {"curie_temperature_K": 4.5, "mean_field_temperature_K": 9.5, "curie_weiss_temperature_K": 9.5, "model_keeps_the_order": true, "magnon_bandwidth_meV": 3.7, "mean_spins_with_what_they_induce_μB": {"Ni": 2.0}, "chief_couplings": [{"pair": "Ni–Ni", "distance_Å": 5.17, "neighbours": 6, "J_meV": 0.41}]}, "ground_state": {"method": "r²SCAN+U", "program": "dft", "energy_above_hull_meV_per_atom": 74, "magnetic_order": "ferromagnetic", "kind_of_order_is_decided_in_this_method": false}, "notes_on_the_results": {"notes": ["They are fitted to E = −Σ J e·e over pairs of unit vectors, so a positive J favours parallel spins. There are 2 couplings, out to 7.9 Å, which take in those of longer bonds. Of the couplings, 1 is too small to tell from none, and taken as none. The fit misses the energies by 0.01 meV per spin, where those energies span 1.6 meV per spin.", "All of one atom's couplings add up to: Ni +2.45 meV.", "In the model this order is stable against every small turn, so no spiral, canting or other order lies lower.", "In one direction its order has next to no stiffness, since its layers or chains are hardly coupled or since couplings cancel, and a lone layer or chain of such spins never quite orders. So the Monte Carlo's figure is only an estimate: the temperature at which the order spreads across the finite sample that was simulated, or across one of its layers. Whether and where the real crystal orders would depend on its anisotropy and on quantum fluctuations, which are left out.", "The magnons are from linear spin-wave theory without anisotropy, and some spins twist almost freely, at least in one direction, so no stiffness is given for the long waves.", "The remaining notes are on the crystal's structure and ground state.", "The magnetic order is undecided, since the lowest states are too close to rank with confidence."]}, "run_times": {"this_property": ["r²SCAN+U single point, 6 runs (24 atoms, spin-polarised): from 11 s (49 k-points) to 17 s (36 k-points) on 16 vCPUs (AMD EPYC), summing to 83 s.", "UppASD, classical Heisenberg Monte Carlo temperature scan with the model's ground state and spin waves (1 spin and 3 couplings per cell, supercells of some thousands of spins): 24 s on 16 vCPUs (AMD EPYC).", "Together these used 29 vCPU-minutes."]}}